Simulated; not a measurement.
{"formula": "MgHg4S5", "space_group": "I-4m2", "property": "vacancy", "of": {"defect": "S vacancy", "site": ["S", "2c", 0, 0.5, 0.25], "charge": 0}, "method": {"name": "r²SCAN+rVV10 supercell, relaxed in a fixed cell", "program": "dft", "known_error": "In 25 pure metals the vacancy's energy was 0.3 eV from the measured one on average and up to 1.1 eV off, and five vacancies other than O's in compounds with a gap were 0.2 to 1.1 eV too low; no alloy or metallic compound was checked, and of magnetic compounds only two oxides, whose O vacancies were 0.3 and 0.9 eV too high."}, "notes": ["It is in a supercell of 90 atoms that repeats every 12.4 Å.", "In the compound the chemical potential of S is at most its element's, and wherever it is lower, the vacancy costs less by as much.", "Only the neutral defect was calculated, though in a crystal with a gap a charged one may cost less.", "An element's sites are numbered in the order in which the structure lists them.", "The values leave out spin–orbit coupling."], "caution": "The crystal's structure or ground state is in some doubt; see the notes after the results.", "structure": {"cell": {"a": 4.144, "c": 29.047}, "sites": [["Mg", "2a", 0, 0, 0], ["Hg", "4e", 0, 0, 0.1988], ["Hg", "4e", 0, 0, 0.4037], ["S", "2c", 0, 0.5, 0.25], ["S", "4f", 0, 0.5, 0.0448], ["S", "4f", 0, 0.5, 0.6476]], "relaxed_in": "r²SCAN+rVV10", "starting_structure": "a calculated one, made by putting other elements into a structure from the Materials Project or the Crystallography Open Database and relaxing it with the learned potential PET-OMat"}, "values": {"formation_energy_with_its_atom_put_in_its_element_eV": 1.32, "the_same_with_no_atom_moved_eV": 2.08, "element_as": "orthorhombic S₈ (space group Fddd)", "change_of_net_moment_muB": 0.0}, "ground_state": {"method": "r²SCAN+rVV10", "program": "dft", "energy_above_hull_meV_per_atom": 50, "magnetic_order": "none"}, "notes_on_the_results": {"notes": ["Of the sites that DFT relaxed, the cheapest is S1. In the unrelaxed cell, electrons or holes crowd the bands, for which our own rough estimate has taken 0.55 eV off. Without such corrections, relaxing gains 1.32 eV.", "Relaxing moves the nearest atoms: 4 Hg by between 0.94 Å inwards and 0.57 Å outwards. The only distance that shortens by 0.4 Å or more, to under 3.6 Å, is Hg–Hg, from 4.18 to 2.69 Å.", "The crystal's gap in r²SCAN+rVV10 is 0.37 eV, and the vacancy leaves no level deep in it, and no free electrons or holes. Its filled levels lie in the valence band or near it, so any electrons that it frees lie that low, which doesn't rule out a deep donor.", "A learned potential (PET-OMat) gave DFT its first guesses. It also pushed the atoms around this vacancy to look for other minima, and the lowest that it reached in that way led DFT to the form that counts. Such a search can miss a still lower one. Also relaxed: S3 from a pushed guess, 0.07 eV higher (its largest move is Hg's 1.02 Å and its shortest new contact is Hg–Hg at 2.70 Å); S1 from its first guess, 0.24 eV higher (its largest move is Hg's 0.66 Å and its shortest new contact is Hg–Hg at 3.08 Å); S3 from its first guess, 0.26 eV higher (its largest move is Hg's 0.69 Å and its shortest new contact is Hg–Hg at 3.05 Å); S2, 0.97 eV higher.", "The remaining notes are on the crystal's structure and ground state.", "In r²SCAN+rVV10, a gap as narrow as this crystal's is often half the real one, or less."]}, "run_times": {"this_property": ["The learned potential PET-OMat, relaxations of a supercell with a vacancy (89 atoms, 3 defect positions): 60 s on 16 vCPUs (AMD EPYC).", "r²SCAN+rVV10 relaxation in a fixed cell, 9 runs (9 k-points): from 51 s (89 atoms, 4 steps) to 2.6 min (89 atoms, 11 steps) on 16 vCPUs (AMD EPYC), summing to 14 min.", "r²SCAN+rVV10 single point, 21 runs (89 atoms): from 33 s (9 k-points) to 2.7 min (3×3×3 k-mesh) on 16 vCPUs (AMD EPYC), summing to 29 min.", "r²SCAN+rVV10 single point (10 atoms, 81 k-points): 10 s on 4 vCPUs (Intel Xeon Platinum 8488C).", "Together these used 12 vCPU-hours.", "Its runs, timed or not, include those on the perfect crystal, but not any shared ones behind its element's energy."]}}